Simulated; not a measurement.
{"formula": "ZnS", "space_group": "P6_3mc", "property": "point defect", "of": {"defect": "interstitial Zn"}, "method": {"name": "HSE06 supercell at one k-point, with the atoms relaxed from where r²SCAN left them after a search in PBEsol, and corrected for its size, with r²SCAN's changes of energy in a larger supercell of 112 atoms", "program": "VASP 6.6.1, with our DFT code for the band gap and the permittivities, and pydefect 0.10.1 for the correction", "known_error": "This sort of defect wasn't checked systematically, but donors' levels deeper than 0.1 eV were 0.3 eV from measured ones on average, and anion vacancies' 0.5 eV; those tests had no larger supercell and no relaxation in the hybrid."}, "notes": ["Charges from +2 to 0 were calculated, in a supercell of 56 atoms whose images lie 10.1 Å apart. There, at one mean-value k-point, away from Γ, VASP relaxed 17 defect structures with PBEsol, and then, with r²SCAN, the best at each charge that the defect held. A relaxation stops, often at its first step in the second functional, once it is predicted to gain under 4 meV more in the first or 8 meV in the second, and that gain is counted. One that runs out of steps may have up to 50 meV left. The size correction (after Kumagai and Oba) uses a static permittivity of 8.4 to 8.6 by axis.", "Each charge's spin was chosen in PBEsol, at a k-point that splits degenerate levels, so a higher one may be the true one. Only its likeliest places were calculated, so a lower one may have been missed. Only the nearest neighbours are listed, so longer bonds may be left out.", "The remaining notes are on the crystal's structure and ground state.", "The gap in r²SCAN is typically 20 to 30% too narrow, by our tests."], "caution": "Some of these results are doubtful; see the notes after them.", "values": {"host_band_gap_eV": 3.4, "stable_charges": [2, 1, 0], "further_charges_may_be_stable": true, "transition_levels": [{"charges": "+2/+1", "above_valence_band_eV": 2.32, "below_conduction_band_eV": 1.08}, {"charges": "+1/0", "above_valence_band_eV": 2.5, "below_conduction_band_eV": 0.91}], "capture_of_a_carrier": {"charge_before": 1, "captures": "hole", "zero_phonon_line_eV": 2.32, "relaxation_energy_eV": 0.82, "mean_phonon_energy_meV": null, "huang_rhys_factor": null, "classical_barrier_to_nonradiative_capture_eV": null, "emission_peak_if_radiative_eV": 1.5, "emission_width_at_300_K_eV": 0.5}}, "structure": {"cell": {"a": 3.809, "c": 12.466}, "sites": [["Zn", "2a", 0, 0, 0], ["Zn", "2b", "1/3", "2/3", 0.2499], ["S", "2a", 0, 0, 0.1871], ["S", "2b", "1/3", "2/3", 0.4375]], "relaxed_in": "r²SCAN", "starting_structure": "a measured one from the Crystallography Open Database"}, "ground_state": {"method": "r²SCAN", "program": "our DFT code", "energy_above_hull_meV_per_atom": 0, "magnetic_order": "none"}, "notes_on_the_results": {"notes": ["VASP then relaxed the perfect cell and three of the defect's structures in HSE06, on the same lattice. The perfect cell's atoms moved by up to 0.01 Å, which gained 0.00 eV, and the defect's structures were given the same moves beforehand. The valence-band top is the perfect cell's highest level, moved by r²SCAN's step from its k-point to the true top, and the gap of 3.4 eV is HSE06's by our DFT code.", "With r²SCAN, VASP also relaxed the states that are stable or nearly so in a larger supercell, of 112 atoms whose images lie 13.2 Å apart, and corrected them likewise. That changed their energies by −0.01 eV at +2, −0.01 eV at +1 and −0.01 eV at 0. HSE06 wasn't run in that cell, and its energies at those charges are given the same changes.", "As the Fermi level rises through the gap, the defect's charge goes from +2 to +1, then 0. (+2/+1) lies 2.32 eV above the valence-band top and 1.08 eV below the conduction-band bottom. (+1/0) lies 2.50 eV above the valence-band top and 0.91 eV below the conduction-band bottom. No negative state was found to be stable in the gap.", "Counting from the valence-band top, the study from r²SCAN's energies, in the same gap, has (+2/+1) at 2.26 eV; (+1/0) at 2.39 eV.", "At a charge of +2, it has 4 S at 2.33 Å. At a charge of +1, with one unpaired electron and 47% of the atoms' spin on one Zn, it has 3 S at 2.48 Å and 6 Zn at 2.66 to 2.97 Å. At a charge of 0, it has 6 Zn at 2.55 to 2.92 Å and 4 S at 2.58 to 3.10 Å.", "The defect's own relaxation in HSE06 gained 0.03 eV at +2, 0.02 eV at +1 and 0.02 eV at 0.", "At a charge of +1 the defect can capture a hole from the valence-band top, which frees 2.32 eV. The atoms then rearrange, by 23.4 amu^½ Å in mass-weighted distance, and give 0.82 eV to phonons, so the emission peaks at 1.50 eV. Of that relaxation, 0.16 eV is the correction for the cell's size, mostly for the ions' polarisation beyond it. The motion and its forces are only those within the cell. An atom moves by 1.5 Å or more, so that distance is too long if a like site lies nearer. By the forces that set off that motion, the phonons' mean energy is 25 meV, and so the Huang–Rhys factor is 33. That makes the band 0.34 eV wide at half its height in the cold, and 0.50 eV at 300 K. The two states' parabolas cross 0.68 eV up, which is the classical barrier to capture without light. Any error in HSE06's gap passes into these energies. One pair of parabolas doesn't describe so long a move, so the phonons' energy, the Huang–Rhys factor and the barrier can't be trusted. In our one test, HSE06 put the emission of C in GaN 0.6 eV too low.", "No run was made at a negative charge, since the search stops where PBEsol shows no level of the defect's own for more electrons, so such a state isn't ruled out.", "The charge +1 is stable by only 0.09 eV, which is within this method's error, so it may not be stable at all. HSE06 often makes so wide a gap too narrow, by a few tenths of an eV or, in the widest, by over 2 eV, so levels may lie further from one edge or both than is given, and one just inside the true gap may be missed.", "Another form of this crystal is 1 meV per atom lower, so this one may be unstable to a distortion that this supercell can't hold."]}, "run_times": {"this_property": ["Our DFT code, r²SCAN single point (8 atoms, 72 k-points): 7 s on 4 vCPUs (AMD EPYC).", "Our DFT code, HSE06 single point (8 atoms, 72 k-points): 16 s on 16 vCPUs (AMD EPYC).", "Our DFT code, r²SCAN single point with band energies (8 atoms, 192 k-points, bands at 4 k-points): 6 s on 4 vCPUs (AMD EPYC).", "Our DFT code, r²SCAN DFPT Γ-point phonons, permittivity and Born charges with their ground state (8 atoms, 147 k-points, further k-points of its own for the field's response): 23 s on 16 vCPUs (AMD EPYC).", "pydefect, finite-size charge corrections, 18 runs: 2 to 3 s each on 4 vCPUs (AMD EPYC), summing to 42 s.", "Its runs, timed or not, include those on the perfect crystal, and the semilocal search for the defect's structures."]}}